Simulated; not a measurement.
{"formula": "K3Ho2YSe6", "space_group": "C2/m", "property": "refractive index and optical absorption", "method": {"name": "r²SCAN+rVV10 by independent particles, moved to HSE06's gap, without excitons, local fields, phonons or spin–orbit coupling", "program": "our DFT code", "known_error": "We have no test with 4f electrons held in the core, and in our tests on 54 other crystals with direct gaps over 1.2 eV, it missed the refractive index measured below the gap by 3% on average."}, "notes": ["The 4f electrons of Ho are held in the core, so every transition from or to them is missing, and the real crystal can absorb light below these onsets.", "The onsets share the error of HSE06's gap. In our tests on six semiconductors with 4f electrons in the core, HSE06's gap was narrower than the measured one, mostly an edge of absorption, by 0.35 eV on average and by up to 0.6.", "Coordinates of k are in the reciprocal axes of the conventional cell.", "The remaining notes are on the crystal's structure and ground state.", "Ho is calculated as trivalent, with its 4f electrons held in the core, so their moment and levels are left out. Its PAW file is pslibrary's, regenerated with an added f projector that was set by agreement with VASP.", "The gap in r²SCAN+rVV10 is usually too narrow, but the 4f levels that are left out, above all Pr's and Tb's, can really lie inside a wide gap, and make the real one narrower still."], "values": {"refractive_index_at_long_wavelengths": 2.27, "electronic_permittivity": 5.15, "refractive_index_at_589_nm": 2.41, "refractive_index_at_589_nm_by_polarisation": {"perpendicular to the ab plane": 2.3, "along a": 2.46, "along b": 2.46}, "birefringence_at_long_wavelengths": 0.119, "birefringence_at_589_nm": 0.162, "abbe_number": 12, "onset_of_direct_absorption_at_1_per_μm_eV": 3.59, "onset_above_band_gap_eV": 0.85, "onset_of_direct_absorption_at_10_per_μm_eV": 3.68, "direct_absorption_at_589_nm_per_μm": 0, "efficiency_of_an_ideal_solar_cell_0.5_μm_thick_by_direct_absorption_percent": 0.7}, "structure": {"cell": {"a": 7.201, "b": 12.472, "c": 7.923, "beta": 107.64}, "sites": [["K", "2a", 0, 0, 0], ["K", "4g", 0, 0.3337, 0], ["Ho", "4h", 0, 0.1667, 0.5], ["Y", "2d", 0, 0.5, 0.5], ["Se", "4i", 0.2339, 0, 0.707], ["Se", "8j", 0.2366, 0.3325, 0.7072]], "relaxed_in": "r²SCAN+rVV10", "starting_structure": "a calculated one from the Alexandria database"}, "ground_state": {"method": "r²SCAN+rVV10", "program": "our DFT code", "energy_above_hull_meV_per_atom": 0, "magnetic_order_without_4f_moments": "none"}, "notes_on_the_results": {"notes": ["Every transition is moved up by 0.51 eV, which makes the least direct gap 3.29 eV, as in HSE06. The band gap in HSE06 is 2.74 eV, and without phonons nothing is absorbed between the two.", "The transition across r²SCAN+rVV10's least direct gap, at a point near k = (0, 0.85, 0), is forbidden or nearly so: its Kane energy 2|p|²/m is under 0.01 eV. The first transition at that point whose mean Kane energy is 1 eV or more lies 0.49 eV higher.", "Direct absorption that is under 1 per μm, but can still matter in a thick piece, begins at the least direct gap of 3.29 eV.", "The polarisations' onsets lie close together: their spread, from where one reaches 1 per μm to where all do, is 0.06 eV.", "Up to 10 eV, the mean ε₂, smoothed by 0.1 eV, has peaks of 9.4 at 4.1 eV, 8.0 at 6.6 eV and 8.0 at 7.7 eV.", "Sunlight (AM1.5G) offers 3.6 mA/cm² above the band gap of 2.74 eV, of which a film 500 nm thick on a mirror, with no reflection at its front, absorbs 0.3 by direct transitions. With only the radiative loss of a perfect absorber with that gap, a film's efficiency would be 0.7%. With so indirect a gap a real film also absorbs with a phonon's help, as silicon does, and could be far more efficient."]}, "run_times": {"this_property": ["Our DFT code, HSE06 single point with band energies (12 atoms, 30 k-points, bands at 6 k-points): 4.0 min on 16 vCPUs (Intel Xeon).", "Our DFT code, r²SCAN+rVV10 single point with independent-particle optics (12 atoms, 60 k-points, 30-point k-mesh for the optics, 154 bands, k·p interpolation between the k-points): 2.5 min on 4 vCPUs (Intel Xeon).", "Our DFT code, r²SCAN+rVV10 single point with independent-particle optics (12 atoms, 60 k-points, 1 k-point for the optics, 41 empty bands): 62 s on 4 vCPUs (Intel Xeon).", "Together these used 79 vCPU-minutes."]}}